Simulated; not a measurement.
{"formula": "FrCl4F", "space_group": "C2/m", "property": "refractive index and optical absorption", "method": {"name": "r²SCAN+rVV10 by independent particles, moved to HSE06's gap, without excitons, local fields, phonons or spin–orbit coupling", "program": "dft", "known_error": "In our tests on 54 crystals with direct gaps over 1.2 eV, it missed the refractive index measured below the gap by 3% on average, while Abbe numbers were about a quarter too high, and absorption near the edge was often only half the measured."}, "notes": ["Local fields, which are strong in a molecule or a molecular ion, would lower the index most along its bonds, and can halve the birefringence.", "The onsets share the error of HSE06's gap. In our tests on 150 semiconductors to which it gave 1 to 4 eV, HSE06 missed the measured gap by 0.3 eV on average, and was up to about 1 eV too narrow in ionic ones.", "Coordinates of k are in the reciprocal axes of the conventional cell.", "The remaining notes are on the crystal's structure and ground state.", "Nearly all the compounds of Fr from which the hull is built are copies of like elements' compounds, so a missing competing phase is likelier than usual.", "The gap of a halide in r²SCAN+rVV10 is typically 25 to 35% too narrow, by our tests."], "values": {"refractive_index_at_long_wavelengths": 1.71, "electronic_permittivity": 3.04, "refractive_index_at_589_nm": 1.76, "refractive_index_at_589_nm_by_polarisation": {"along b": 1.49, "at 37° from c": 1.5, "at 43° from a": 2.3}, "birefringence_at_long_wavelengths": 0.695, "birefringence_at_589_nm": 0.81, "abbe_number": 19, "onset_of_direct_absorption_at_1_per_μm_eV": 3.87, "onset_above_band_gap_eV": 0.05, "onset_of_direct_absorption_at_10_per_μm_eV": 3.96, "direct_absorption_at_589_nm_per_μm": 0, "efficiency_of_an_ideal_solar_cell_0.5_μm_thick_by_direct_absorption_percent": 0.1}, "structure": {"cell": {"a": 9.654, "b": 5.943, "c": 6.968, "beta": 96.02}, "sites": [["Fr", "2a", 0, 0, 0], ["Cl", "4i", 0.1577, 0, 0.5556], ["Cl", "4i", 0.3253, 0, 0.7676], ["F", "2b", 0, 0.5, 0]], "relaxed_in": "r²SCAN+rVV10", "starting_structure": "a guess, made by putting other elements into another crystal's structure, with its cell estimated from like compounds, by learned potentials and a fit to DFT's volumes"}, "ground_state": {"method": "r²SCAN+rVV10", "program": "dft", "energy_above_hull_meV_per_atom": 73, "magnetic_order": "none"}, "notes_on_the_results": {"notes": ["Every transition is moved up by 1.20 eV, which makes the least direct gap 3.86 eV, as in HSE06. The band gap in HSE06 is 3.83 eV, and without phonons nothing is absorbed between the two.", "The transition across r²SCAN+rVV10's least direct gap, at the zone-boundary point k = (1, 0, 0), is weak: its Kane energy 2|p|²/m is 0.33 eV, as a mean over polarisations. The first transition at that point whose mean Kane energy is 1 eV or more lies 1.06 eV higher. But absorption is strong just above that gap, so the transition across the least direct gap doesn't describe the edge.", "Some polarisation reaches 1 per μm at 3.86 eV, and at 4.90 eV all of them do, a spread of 1.04 eV. The first polarisation lies at 27° from a and the last at 34° from c, 77° apart.", "Up to 11 eV, the mean ε₂, smoothed by 0.1 eV, has peaks of 1.2 at 4.0 eV, 7.7 at 5.0 eV, 0.77 at 8.6 eV and 2.2 at 10.2 eV.", "The mean indices, the absorption, its onsets and the efficiency are from n and k averaged over the three principal polarisations, whose permittivities are the eigenvalues of the complex tensor. The electronic permittivity is the mean of those eigenvalues in the static limit, and so needn't be the mean index squared.", "At photon energies where a polarisation has a negative ε₁ and an ε₂ under 0.05, it reflects light and hardly absorbs it, so its k counts as zero in the absorption, the onsets and the efficiency.", "The remaining notes are on the crystal's structure and ground state.", "The crystal's relaxation began in space group C2/c with 12 atoms in the primitive cell, and ended within 0.03 Å of the higher symmetry of space group C2/m."]}, "run_times": {"this_property": ["HSE06 single point with band energies (6 atoms, 48 k-points, bands at 3 k-points): 10 s on 16 vCPUs (Intel Xeon).", "r²SCAN+rVV10 single point with independent-particle optics, 2 runs (6 atoms, 84 k-points): 43 s (1 k-point for the optics, 15 empty bands) and 9.0 min (35 empty bands, k·p interpolation between the k-points) on 4 vCPUs (Intel Xeon).", "Together these used 42 vCPU-minutes."]}}